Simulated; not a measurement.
{"formula": "Nb2Ru4Zn3", "space_group": "P-3m1", "property": "optical response and colour of a metal", "method": {"name": "r²SCAN", "program": "dft", "known_error": "In our tests on 21 metals, its reflectance near 633 nm missed the measured one by 4 percentage points in the median, but by 19 to 28 in copper, TiN and AuAl₂, and in an earlier test by 38 in VN."}, "notes": ["The spectrum is that of independent particles, without local fields or spin–orbit coupling. The free electrons' damping isn't calculated, but taken as 0.1 eV. The transitions between bands are smeared by 0.1 eV, and their lifetimes, which would smooth peaks and dips, are left out.", "A reflectance is a flat surface's at normal incidence, and the colour is that of its mirror reflection in daylight. They and ε are means over polarisations. The film is free-standing and has that mean ε, and the sunlight is AM1.5G. The sphere is far smaller than the wavelength, and a value for a range is a mean over photon energy.", "The lowest plasmon is taken as the first energy at which ε₁ rises through zero with an ε₂ under 2, or under 5 if that zero is sharp. The strongest peak of energy loss can lie far higher. Over 8 eV ε₁ often grazes zero, so the plasmon can be many eV wide, and another zero could have counted. Its energy hasn't been tested against measurement."], "structure": {"cell": {"a": 4.33, "c": 8.024}, "sites": [["Nb", "2d", "1/3", "2/3", 0.2168], ["Ru", "2c", 0, 0, 0.3422], ["Ru", "2d", "1/3", "2/3", 0.8915], ["Zn", "1a", 0, 0, 0], ["Zn", "2d", "1/3", "2/3", 0.559]], "relaxed_in": "r²SCAN", "starting_structure": "a calculated one from the Alexandria database"}, "values": {"unscreened_plasma_energy_of_free_electrons_eV": 2.65, "least_unscreened_plasma_energy_over_polarisations_eV": 2.12, "polarisation_of_plasmon_and_onset": "along c", "lowest_plasmon_eV": 15.28, "interband_onset_eV": null, "reflectance_percent": {"450 nm": 62, "550 nm": 59, "633 nm": 60, "650 nm": 60}, "permittivity_at_633_nm": {"ε1": 17, "ε2": 40}, "interband_ε2": {"0.5 eV": 25, "0.75 eV": 27, "1 eV": 38, "1.25 eV": 34, "1.5 eV": 29, "2 eV": 39, "3 eV": 27, "5 eV": 10}, "colour_CIELAB": {"L*": 82, "a*": 2, "b*": -2, "C*": 3}, "sunlight_absorbed_by_an_opaque_piece_percent": 41, "daylight_through_a_10_nm_film_percent": 11, "width_of_hyperbolic_range_eV": 0.0, "absorption_of_a_small_sphere_in_water_um2_per_um3": {"400 to 700 nm": 7.3, "700 to 1350 nm": 2.6}, "mean_interband_ε2_from_800_to_2500_nm": 31}, "ground_state": {"method": "r²SCAN", "program": "dft", "energy_above_hull_meV_per_atom": 27, "magnetic_order": "none"}, "notes_on_the_results": {"notes": ["The free electrons' plasma energy is 2.65 eV (2.1 across c and 3.5 along c). The plasmon is given for light polarised along c, where the crystal conducts best. That polarisation's ε₁ first rises through zero at 0.49 eV, but with an ε₂ of 42 that is too damped to count as a plasmon. The lowest zero that is sharp, or has little loss, is the plasmon at 15.28 eV.", "Up to 8 eV, the mean ε₂ of the transitions between bands has local peaks of 40 at 1.1 eV and 39 at 2.0 eV. For light polarised along c, the ε₂ of the transitions between bands is already over 1 at 0.3 eV, the lowest energy that is looked at, so no onset is given. A clear window, in which it stays under 1 just above the plasmon, is looked for only where the plasmon lies under 5 eV.", "At 633 nm, depending on the polarisation, it reflects 61% across c and 58% along c, a contrast of 3 points.", "The absorption of a small sphere of it in water has no strong, clear peak between 0.5 and 5 eV, but rises to 47 μm² per μm³ by 5 eV. The sphere's plasmon needs ε₁ near −3.5 and a small ε₂.", "From 0.3 eV, the lowest energy that is looked at, to 0.48 eV, ε₁ is negative for one polarisation and positive for another, and that is the widest of several such stretches. But to count as hyperbolic it has to be larger in size than ε₂ in both, and no such range is 0.05 eV wide. Within that stretch it comes nearest at 0.37 eV, where ε is 16 + 34i across c and −26 + 57i along c."]}, "run_times": {"this_property": ["r²SCAN single point with independent-particle optics (9 atoms, 576 k-points, 135 bands, k·p interpolation between the k-points): 86 s on 4 vCPUs (AMD EPYC)."]}}